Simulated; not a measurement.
{"step": "Ta(CO)* → Ta* + CO*", "face": "ε-TaN(10-11)", "about": "Part of a network of reactions for the thermal atomic layer deposition of TaN on itself. The slab was cut from the crystal at rev-vdW-DF2's lattice (a = 5.210, c = 2.913 Å), and is 9.2 Å thick, with its lowest 58% of atoms held and N outermost. In rev-vdW-DF2 it had the lowest surface energy of 12 endings with the film's own formula, of 4 low-index faces that aren't polar, each in its smallest cell. In rev-vdW-DF2's tests of this slab with Cl, CO and an adatom, a finer k-mesh than the energies' moved an energy of adsorption by up to 0.02 eV (0.7%), a wider cell (where the site was the same) by 0.006 eV (0.3%), and more held layers by 0.03 eV (1.1%), where the percentages are of those energies' mean size. Vibrations are taken on a rigid slab, so by the reduced mass the stretch of a bond to one of its N, other than H's, can be a quarter or more too low. The film is taken to be this form of the crystal, though it may grow in another, or be amorphous.", "method": "Plane-wave PAW DFT in our DFT code. rev-vdW-DF2 made the structures and vibrations, from starts that learned potentials proposed, and r²SCAN+rVV10, optB88-vdW and RPBE are single points on those structures. optB88-vdW is close kin to rev-vdW-DF2, so their agreement shows little, and RPBE has no dispersion, so it binds large fragments too weakly. A star marks what is adsorbed. Each fragment is alone in its cell on a clean face, where a film that grows is crowded and rough. Energies are electronic, with no zero-point energy unless they say so. The slab is Ta48N48, with its lowest 56 atoms held, in a cell of 1.12 nm² by 25 Å, with a dipole correction. Its k-mesh is 2×2 shifted for structures and 3×3 shifted for energies, which are extrapolated from a Gaussian smearing of 0.2 eV. Each energy had a search for lower electronic states. rev-vdW-DF2's also tested for a magnet, and the other methods have spin only where it found one. Wavenumbers are with the slab held still, so by the reduced mass the stretch of a bond to one of its atoms is too low, by up to about half where that atom is much the lighter. Reactants and products are each at their lowest found, and apart, from runs that aren't among those timed here. Atoms count as bonded within 1.22 times the sum of their covalent radii plus 0.1 Å, and hollows of different stacking aren't told apart.", "search": "The learned potential PET-MAD began 18 scans and 40 guesses with the bonds half made, and refined the lowest, which it also tried at 24 other places. Another learned potential climbed from 32 copies of the lowest tops. DFT tried 3 of the lowest paths, and a lower one may exist. Moves between sites and conformers are taken to be faster than the step. One calculator jumped between all these structures, which is the likely cause of any warning on its trajectory's energy.", "known_errors": ["Against 15 barriers of small molecules on Ru, Rh, Ir and NiAl, derived from measurements (three are those of functionals that match molecular beams, one of them RPBE), the mean absolute error was 0.41 eV (46% of the mean size) in rev-vdW-DF2, 0.50 (55%) in r²SCAN+rVV10, 0.35 (39%) in optB88-vdW and 0.16 (18%) in RPBE. On average rev-vdW-DF2 put the 7 from the gas 0.56 eV (77%) too low, the 5 splittings on the surface 0.29 eV (31%) too low and the 3 recombinations 0.28 eV (22%) too high. In rev-vdW-DF2, 29 differences between them of over 0.2 eV (0.87 on average) were 58% off, and 86% had the right sign. So rev-vdW-DF2 missed our pass mark (0.2 eV and 25%, with differences under 50% off and 85% right in sign). RPBE met it. Trends between faces are barely tested. No measured case had a halogen, a precursor or a large ligand, or was on Mo or a silicide.", "In all 26 whole reactions that were checked against tabulated enthalpies (of metal halides, carbonyls and RuO₄), all four methods put the way from the gaseous precursor to the film too far uphill, by a mean 1.6 to 1.9 eV a molecule (47% to 57% of the mean size). Their spread doesn't show this error, and how it's shared among the steps is unknown.", "A random 162 steps were searched again on PET-MAD alone, about three times as hard and from another seed. In rev-vdW-DF2 its top was over 0.1 eV lower (about 14% of a typical barrier) in 24, and that much higher in 11. Only 10 of the lower ones were converged saddles that lead to the products, and those were at most 0.5 eV lower.", "As a test of the program alone, VASP made r²SCAN+rVV10 single points on the same structures for 1099 steps of smaller fragments without spin. Its barriers differed from our DFT code's by a mean 0.004 eV (0.6% of their mean size), and by at most 0.03."], "outcome": "The top is a saddle that was converged on DFT's forces, with a negative curvature along its mode. DFT relaxations from its two sides gave the structures before and after it. Those could stop at 0.05 eV/Å, so either may be a shelf and no true minimum.", "top_above_the_reactants_eV": {"rev-vdW-DF2": 1.11, "r²SCAN+rVV10": 1.36, "optB88-vdW": 1.03, "RPBE": 0.72, "range": "0.64 eV, 61% of their mean size (0.33 eV without RPBE)"}, "reaction_energy_eV": {"rev-vdW-DF2": 1.1, "r²SCAN+rVV10": 1.29, "optB88-vdW": 1.05, "RPBE": 1.08, "range": "0.24 eV, 21% of their mean size (0.24 eV without RPBE)", "signs": "agree"}, "rates": {"about": "By transition-state theory, at kT/h over the highest in free energy of the top and the two sides, with no tunnelling, diffusion or count of equivalent paths. Where two fragments meet, a constant is per site, and is to be multiplied by both coverages. The adsorbate's atoms vibrate harmonically on a rigid slab, with imaginary modes and those under 50 cm⁻¹ raised to that, which understates the entropy of what is loosely bound.", "°C": [200, 300, 400], "forward": {"rev-vdW-DF2_zero_point_change_to_the_top_eV": -0.02, "rev-vdW-DF2_prefactor_over_the_top_at_300_°C_per_s": "3.6e+13", "log10_rate_constant_per_s": {"rev-vdW-DF2": [1.6, 3.7, 5.2], "r²SCAN+rVV10": [-0.8, 1.8, 3.6], "optB88-vdW": [2.1, 4.2, 5.6], "RPBE": [1.8, 3.9, 5.4], "range": [2.9, 2.4, 2.0], "range_without_RPBE": [2.9, 2.4, 2.0]}}, "backward": {"rev-vdW-DF2_zero_point_change_to_the_top_eV": 0.0, "rev-vdW-DF2_prefactor_over_the_top_at_300_°C_per_s": "2.3e+13", "log10_rate_constant_per_s": {"rev-vdW-DF2": [13.0, 13.1, 13.1], "r²SCAN+rVV10": [12.6, 12.8, 12.9], "optB88-vdW": [13.0, 13.1, 13.1], "RPBE": [13.0, 13.1, 13.1], "range": [0.4, 0.3, 0.2], "range_without_RPBE": [0.4, 0.3, 0.2]}}}, "in_rev-vdW-DF2": {"apart": {"Ta(CO)*": "Ta to 2 N and 4 Ta; C to 2 Ta; O to 2 Ta", "Ta*": "Ta to 2 N and 4 Ta", "CO*": "C to 3 Ta; O to 2 Ta"}, "along_the_path": {"before": {"eV_against_the_top_on_the_structures_mesh": -0.85, "parting_Ta1–C2_Å": 2.19, "bonded": "Ta to 2 N and 4 Ta; C to 1 Ta"}, "top": {"eV_against_the_top_on_the_structures_mesh": 0.0, "parting_Ta1–C2_Å": 3.25, "bonded": "Ta to 2 N and 4 Ta; C to 1 Ta"}, "after": {"eV_against_the_top_on_the_structures_mesh": -0.24, "parting_Ta1–C2_Å": 3.9, "bonded": "Ta to 2 N and 4 Ta; C to 2 Ta; O to 1 Ta"}}, "at_the_top": {"bonds_to_the_slab_Å": {"Ta1–N(s)": [1.98, 2.03], "Ta1–Ta(s)": [2.79, 2.8, 3.12, 3.14], "C2–Ta(s)": [2.1]}, "own_bonds_Å": {"C2–O3": 1.18}, "bader_charge_e": 0.21, "bader_charges_e": {"Ta1": 0.92, "C2": 0.41, "O3": -1.13}, "work_function_eV": {"clean": 4.28, "with_it": 4.16}, "d_band_centre_of_the_bonded_atoms_when_clean_eV": 0.95, "largest_move_of_a_slab_atom_Å": 0.23, "wavenumbers_cm-1": "53i 69 90 135 194 340 351 411 1775", "structure_Å": "Ta1 0.00 0.00 0.91; C2 1.28 2.98 1.14; O3 1.66 3.19 2.24; Ta(s) -1.72 0.09 -1.28; Ta(s) 0.26 -2.58 -0.87; Ta(s) 0.31 2.66 -0.69; N(s) 0.34 0.60 -0.95; Ta(s) 2.42 -0.04 -0.50; N(s) -1.20 -1.47 0.18"}}, "notes": ["In RPBE the top lies below the reactants or the products, so the barrier is only the rise to the higher of those."], "notes_on_the_results": {"doubts": ["The minimum just after the top lies 0.24 eV below the products apart, so the way back from there is that much higher."]}, "run_times": ["a search for a fragment's poses with the learned potential PET-MAD (99 atoms): 573 s on 16 vCPUs (Intel Xeon).", "a search for a step's saddles with the learned potential PET-MAD (99 atoms): 1,236 s on 16 vCPUs (AMD EPYC).", "rev-vdW-DF2 search for a saddle and its ends in our DFT code, with the learned potential PET-MAD choosing the steps, 2 runs (99 atoms): 1,346 to 3,661 s each on 16 vCPUs (Intel Xeon).", "rev-vdW-DF2 relaxation of a slab in our DFT code (96 atoms): 72 s on 16 vCPUs (AMD EPYC).", "rev-vdW-DF2 single point on a slab in our DFT code, with a search for lower electronic states, 3 runs (96 to 99 atoms): 51 to 2,385 s each on 16 vCPUs (Intel Xeon).", "r²SCAN+rVV10 single point on a slab in our DFT code, with a search for lower electronic states, 2 runs (96 to 99 atoms): 386 to 514 s each on 16 vCPUs (Intel Xeon).", "optB88-vdW single point on a slab in our DFT code, with a search for lower electronic states, 2 runs (96 to 99 atoms): 78 to 126 s each on 16 vCPUs (AMD EPYC).", "RPBE single point on a slab in our DFT code, with a search for lower electronic states, 2 runs (96 to 99 atoms): 153 to 342 s each on 16 vCPUs (Intel Xeon).", "searches for saddles and their ends with a learned potential, and not DFT (99 atoms): 25 s on one shared H100.", "rev-vdW-DF2 force constants of an adsorbate by finite differences in our DFT code (99 atoms): 787 s on 16 vCPUs (AMD EPYC)."]}